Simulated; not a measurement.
{"molecule": "SiHCl", "what": "The cross section and rate for the ionisation of chlorosilylene by electrons, with its polarisability, in the gas", "formula": "HClSi", "about": "Each species is calculated as one molecule in vacuum, in its lowest form found. Molecules are chosen to fill series, and some have never been made.", "series": ["The ions of MHCl, in the gas", "The ions of SiClX, in the gas", "The ions of SiHX, in the gas", "The ions of SiHₙCl, in the gas", "The ions of SiH₂₋ₙClₙ, in the gas", "The ions of SiHMeₙCl, in the gas", "The ions of SiHFₙCl, in the gas", "The ions of SiHClₙ, in the gas", "The ions of SiHClBrₙ, in the gas", "The ions of SiHClIₙ, in the gas"], "method": {"structure": "The lowest form found of the neutral, a singlet, from starts that the learned potential OrbMol-v2 proposed. It was relaxed in ωB97X-D3(BJ), in PySCF.", "cross_section": "The binary-encounter-Bethe (BEB) model of Kim and Rudd (Phys. Rev. A 50, 3954), a formula with no fitted constant, on the binding and kinetic energies of Hartree–Fock orbitals from PySCF 2.15.1. Those are in def2-TZVP. The level with the largest share (96%) of the orbital that ωB97X-D3(BJ)'s ion lacks is moved to ωB97M-V's vertical ionisation energy, as is any that lies above that, and the others keep Hartree–Fock's energies, which are often too deep. The rates depend strongly on those levels, so they're rougher than the peak. It's the total over all the ions that a collision gives, but leaves out excitation followed by autoionisation. Orbitals of like energies are listed together. Atoms beyond Ne have that basis uncontracted, and SBKJC core potentials, after Huo and Kim (Chem. Phys. Lett. 319, 576). Ionisation from those cores is left out.", "on_G₀W₀'s_levels": "The same sum, on ωB97X-D3(BJ)'s orbitals in that basis, with their binding energies from PySCF's G₀W₀ (density-fitted, by analytic continuation), and with no level moved. Each estimates a band of the photoelectron spectrum, without spin–orbit coupling, though beyond about 20 eV a real band often breaks up into satellites. Levels that DFT puts deeper than 40 eV only keep DFT's energies, and are marked so. A level's make-up is Löwdin's, in the free atoms' orbitals.", "dipole_and_polarisability": "ωB97M-V without its VV10 term, in PySCF, with all electrons in x2c-TZVPPall and diffuse functions. The polarisability is the electronic part alone, from the dipole in small static fields."}, "checks_against_measurements": ["On 13 measured peak cross sections of main-group molecules (etchants, CO2 and halides of Si, Ga, Ge and Sn), BEB on Hartree–Fock's levels is off by a mean of 1.54 Å² (20.6%), and it misses the limits that were set beforehand (20% in values, 50% in their differences, and 85% of those with the right sign). Its mean signed error is -9.8%, and its largest is 3.71 Å². Its differences between related molecules are 38% off, and 10 of the 11 that are clearly not zero have the right sign. On those 13, BEB on G₀W₀'s levels is off by 22.7%, and misses the limits too. On 7 more (alcohols, oxides of nitrogen and C2H2), which are too few to judge, the two are off by 12.5% and 20.6%, or 16.1% and 19.5% with a rough value for SiMe4.", "The rates, and the cross sections away from the peak, aren't checked.", "On 240 measured photoelectron bands up to 20 eV, of 50 small closed-shell molecules with no metal (matched in order), G₀W₀ is off by a mean of 0.24 eV (1.6%) and at most 1.0 eV, which passes the limit of 3% that was set beforehand. On 58 measured first bands of closed shells, many with heavy atoms, G₀W₀ is off by a mean of 0.15 eV (1.3%) and at most 0.5 eV, which passes the limit of 3% that was set beforehand. Radicals' aren't checked.", "On 16 measured polarisabilities (of hydrides, halides, three metallocenes and OsO4), ωB97M-V is off by a mean of 0.31 Å³ (3.6%), which passes the limit of 6% that was set beforehand, as do its trends. Its mean signed error is -2.2%, and its largest is 0.93 Å³. Its differences between related molecules are 11% off, and 23 of the 23 that are clearly not zero have the right sign."], "vertical_ionisation_energy_eV": {"ωB97M-V": 9.45, "PBE0-D3(BJ)": 9.33, "r²SCAN-D4": 9.21, "B2GP-PLYP-D3(BJ)": 9.37, "CCSD(T)": 9.53}, "Hartree–Fock_orbitals_[binding_eV,kinetic_eV,electrons]": [[9.4, 14.6, 2, "moved to the ionisation energy"], [13.0, 21.5, 4], [14.2, 19.1, 2], [18.3, 12.9, 2], [29.9, 13.9, 2]], "BEB_cross_section_Å²": {"10 eV": 0.123, "12 eV": 0.582, "15 eV": 1.57, "20 eV": 3.4, "30 eV": 5.65, "50 eV": 7.1, "70 eV": 7.14, "100 eV": 6.65, "200 eV": 4.93, "500 eV": 2.74, "1000 eV": 1.62}, "its_peak": {"eV": 60, "Å²": 7.2}, "BEB_rate_coefficient_for_Maxwellian_electrons_m³_per_s": {"kT = 2 eV": {"value": 2.9e-16, "with_the_methods'_highest_and_lowest_ionisation_energies": [2.8e-16, 3.4e-16]}, "kT = 3 eV": {"value": 2.1e-15, "with_the_methods'_highest_and_lowest_ionisation_energies": [2.1e-15, 2.3e-15]}, "kT = 5 eV": {"value": 1.3e-14, "with_the_methods'_highest_and_lowest_ionisation_energies": [1.2e-14, 1.3e-14]}, "kT = 10 eV": {"value": 5.8e-14, "with_the_methods'_highest_and_lowest_ionisation_energies": [5.8e-14, 6e-14]}}, "on_G₀W₀'s_levels": {"G₀W₀_levels_[binding_eV,kinetic_eV,electrons,make-up]": [[9.6, 15.7, 2, "40% Si 3p, 24% Si 3s"], [12.5, 21.4, 4, "84% Cl 3p"], [13.6, 19.0, 2, "55% Cl 3p, 21% Si 3p"], [17.2, 12.7, 2, "44% Si 3s, 27% Cl 3p"], [25.5, 14.0, 2, "83% Cl 3s"]], "BEB_cross_section_Å²": {"10 eV": 0.0896, "12 eV": 0.523, "15 eV": 1.68, "20 eV": 3.65, "30 eV": 6.05, "50 eV": 7.55, "70 eV": 7.58, "100 eV": 7.03, "200 eV": 5.19, "500 eV": 2.88, "1000 eV": 1.7}, "its_peak": {"eV": 60, "Å²": 7.64}, "BEB_rate_coefficient_for_Maxwellian_electrons_m³_per_s": {"kT = 2 eV": 2.9e-16, "kT = 3 eV": 2.2e-15, "kT = 5 eV": 1.3e-14, "kT = 10 eV": 6.2e-14}, "agreement": "Its first level, at 9.57 eV, is 1% above ωB97M-V's vertical ionisation energy. Its peak is 6% above that on Hartree–Fock's levels, and its rate at kT = 3 eV is 3% above theirs."}, "in_ωB97M-V": {"dipole_moment_D": 1.09, "mean_polarisability_Å³": 6.9}, "atoms_in_ωB97X-D3(BJ)_Å": "Si 0.000 0.000 0.000; H -1.349 -0.691 0.143; Cl 0.803 -1.437 -1.261", "run_times": ["ωB97X-D3(BJ) relaxations of a neutral species, with its vibrations, and its single points in four functionals and with spin–orbit coupling, and its ions at that structure, its Hartree–Fock orbitals and its dipole in small fields, in PySCF (3 atoms): 74 s on 4 vCPUs (AMD EPYC).", "ωB97X-D3(BJ) single points of a neutral and its cation, with the neutral's Hartree–Fock orbitals and G0W0 levels, in PySCF (3 atoms): 12 s on 4 vCPUs (AMD EPYC)."]}